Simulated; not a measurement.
{"formula": "CsSbS2", "space_group": "P2_1/c", "property": "phonon spectrum", "method": {"name": "harmonic phonons by finite displacements in r²SCAN+rVV10", "program": "The DFT code for the forces and phonopy 4.13 for the interpolation, with our own scripts for the force constants and sums", "known_error": "In our tests of r²SCAN on insulators without moments, the highest optical frequency at Γ, without any longitudinal shift, was typically 1.3% from the measured one (91 crystals) and the entropy at 298 K 1.2% (62), with nine in ten within about 6 and 4%, but one soft polar mode was 30% too low."}, "notes": ["The force constants are from frozen waves at 8 distinct wavevectors, on a superlattice that is at least 14 Å across.", "The LO–TO splitting is from Born charges and ε∞ found by perturbation theory with r²SCAN.", "The optical frequencies at Γ are without the shift of the longitudinal modes.", "The sums over the modes are given whether or not the crystal survives to each temperature, and leave out anharmonicity and thermal expansion.", "An instability between the calculated wavevectors could be missed, as could a weak one to a uniform strain.", "The Debye temperature is that of a Debye spectrum with the same mean frequency, and can lie far from the usual one, which rests on the sound waves.", "Wavevectors q are in the reciprocal axes of the conventional cell.", "The values leave out spin–orbit coupling.", "The remaining notes are on the crystal's structure and ground state.", "The gap in r²SCAN+rVV10 is typically 20 to 30% too narrow, by our tests."], "caution": "Some of these results are doubtful; see the notes after them.", "values": {"has_imaginary_modes": false, "highest_frequency_cm-1": 374, "optical_frequencies_at_gamma_cm-1": [34, 35, 35, 42, 44, 45, 48, 53, 53, 56, 57, 59, 61, 63, 75, 76, 76, 79, 80, 86, 93, 95, 105, 107, 111, 125, 141, 146, 148, 160, 166, 175, 179, 222, 229, 230, 242, 311, 316, 319, 320, 336, 350, 352, 373], "highest_longitudinal_frequency_at_gamma_cm-1": 374, "frequencies_at_zone_boundary_cm-1": {"q = (1/2, 1/2, 1/2)": [24, 24, 37, 37, 39, 39, 46, 46, 49, 49, 53, 53, 56, 56, 59, 59, 71, 71, 77, 77, 78, 78, 95, 95, 97, 97, 110, 110, 138, 138, 146, 146, 158, 158, 176, 176, 234, 234, 251, 251, 309, 309, 319, 319, 346, 346, 360, 360], "q = (0, 1/2, 0)": [25, 25, 27, 27, 38, 38, 43, 43, 48, 48, 52, 52, 58, 58, 59, 59, 61, 61, 69, 69, 78, 78, 99, 99, 105, 105, 114, 114, 136, 136, 153, 153, 162, 162, 178, 178, 226, 226, 241, 241, 318, 318, 322, 322, 346, 346, 371, 371], "q = (0, 0, 1/2)": [25, 25, 37, 37, 38, 38, 41, 41, 47, 47, 52, 52, 54, 54, 63, 63, 71, 71, 75, 75, 81, 81, 95, 95, 102, 102, 110, 110, 141, 141, 148, 148, 161, 161, 177, 177, 231, 231, 260, 260, 313, 313, 317, 317, 341, 341, 361, 361], "q = (0, 1/2, 1/2)": [25, 25, 34, 34, 41, 41, 46, 46, 46, 46, 51, 51, 53, 53, 65, 65, 74, 74, 79, 79, 80, 80, 94, 94, 96, 96, 109, 109, 139, 139, 146, 146, 160, 160, 176, 176, 231, 231, 255, 255, 313, 313, 314, 314, 348, 348, 360, 360], "q = (1/2, 1/2, 0)": [25, 25, 30, 30, 43, 43, 45, 45, 49, 49, 52, 52, 59, 59, 62, 62, 63, 63, 67, 67, 74, 74, 100, 100, 103, 103, 113, 113, 136, 136, 149, 149, 169, 169, 178, 178, 224, 224, 240, 240, 310, 310, 326, 326, 346, 346, 363, 363], "q = (1/2, 0, 0)": [26, 30, 32, 34, 41, 42, 42, 43, 48, 48, 49, 52, 53, 53, 57, 61, 63, 64, 73, 80, 83, 83, 89, 89, 98, 107, 107, 112, 126, 142, 147, 149, 162, 175, 176, 179, 225, 229, 231, 242, 309, 319, 320, 327, 337, 350, 352, 371], "q = (1/2, 0, 1/2)": [29, 29, 38, 38, 40, 40, 41, 41, 44, 44, 54, 54, 56, 56, 61, 61, 67, 67, 75, 75, 81, 81, 94, 94, 104, 104, 109, 109, 140, 140, 144, 144, 155, 155, 179, 179, 231, 231, 255, 255, 310, 310, 320, 320, 341, 341, 362, 362]}, "dispersion_cm-1": {"(ζ, 0, 0)": {"ζ = 0": [0, 0, 0, 35, 35, 42, 44, 44, 45, 48, 53, 53, 56, 57, 61, 61, 63, 75, 76, 76, 79, 86, 88, 93, 100, 105, 107, 111, 125, 141, 147, 148, 160, 175, 179, 181, 226, 229, 230, 242, 311, 319, 319, 327, 336, 350, 352, 374], "ζ = 1/4*": [17, 18, 24, 34, 38, 41, 42, 44, 46, 48, 52, 53, 56, 57, 57, 58, 63, 72, 75, 77, 81, 85, 88, 91, 99, 106, 107, 112, 125, 142, 147, 148, 161, 175, 178, 180, 225, 229, 230, 242, 310, 319, 319, 327, 336, 350, 352, 372], "ζ = 1/2": [26, 30, 32, 34, 41, 42, 42, 43, 48, 48, 49, 52, 53, 53, 57, 61, 63, 64, 73, 80, 83, 83, 89, 89, 98, 107, 107, 112, 126, 142, 147, 149, 162, 175, 176, 179, 225, 229, 231, 242, 309, 319, 320, 327, 337, 350, 352, 371]}, "(0, ζ, 0)": {"ζ = 0": [0, 0, 0, 34, 35, 38, 42, 44, 45, 49, 53, 54, 56, 57, 59, 61, 63, 75, 76, 76, 79, 80, 86, 95, 105, 107, 111, 119, 125, 146, 148, 158, 164, 166, 175, 179, 222, 230, 239, 242, 316, 319, 319, 329, 336, 352, 371, 373], "ζ = 1/4*": [13, 15, 24, 33, 35, 35, 41, 44, 46, 49, 52, 55, 56, 57, 59, 60, 62, 68, 71, 74, 78, 79, 93, 97, 106, 107, 110, 118, 129, 143, 150, 158, 161, 164, 177, 179, 224, 229, 240, 242, 317, 319, 320, 326, 340, 350, 371, 372], "ζ = 1/2": [25, 25, 27, 27, 38, 38, 43, 43, 48, 48, 52, 52, 58, 58, 59, 59, 61, 61, 69, 69, 78, 78, 99, 99, 105, 105, 114, 114, 136, 136, 153, 153, 162, 162, 178, 178, 226, 226, 241, 241, 318, 318, 322, 322, 346, 346, 371, 371]}, "(0, 0, ζ)": {"ζ = 0": [0, 0, 0, 35, 35, 35, 42, 44, 45, 48, 53, 53, 56, 57, 59, 61, 64, 75, 76, 76, 79, 81, 86, 93, 105, 106, 107, 111, 125, 141, 147, 148, 160, 175, 179, 189, 229, 230, 242, 277, 311, 319, 319, 322, 336, 350, 352, 373], "ζ = 1/4*": [14, 20, 32, 34, 35, 38, 43, 43, 46, 50, 52, 52, 52, 55, 59, 61, 64, 74, 75, 78, 79, 82, 89, 98, 100, 105, 109, 110, 134, 143, 144, 147, 158, 176, 178, 180, 229, 231, 246, 274, 311, 316, 318, 320, 338, 346, 356, 369], "ζ = 1/2": [25, 25, 37, 37, 38, 38, 41, 41, 47, 47, 52, 52, 54, 54, 63, 63, 71, 71, 75, 75, 81, 81, 95, 95, 102, 102, 110, 110, 141, 141, 148, 148, 161, 161, 177, 177, 231, 231, 260, 260, 313, 313, 317, 317, 341, 341, 361, 361]}}, "density_of_states": {"bin_width_cm-1": 20, "percent_of_modes": [1, 10, 20, 13, 7, 7, 3, 7, 6, 0, 0, 5, 3, 0, 0, 6, 3, 5, 3]}, "mean_frequency_cm-1": 139, "mean_frequency_by_element_cm-1": {"Cs": 55, "Sb": 113, "S": 194}, "debye_temperature_of_the_mean_frequency_K": 266, "widest_gap_cm-1": 30, "branch_groups": [{"branches": 28, "range_cm-1": [0, 119], "kinetic_energy_percent": {"Cs": 42, "Sb": 33, "S": 25}}, {"branches": 8, "range_cm-1": [125, 192], "kinetic_energy_percent": {"S": 86, "Sb": 12}}, {"branches": 4, "range_cm-1": [222, 278], "kinetic_energy_percent": {"S": 91}}, {"branches": 8, "range_cm-1": [308, 374], "kinetic_energy_percent": {"S": 81, "Sb": 19}}], "zero_point_energy_meV_per_atom": 25.8, "vibrational_free_energy_meV_per_atom": {"50 K": 24, "100 K": 16, "200 K": -13, "298 K": -52, "600 K": -217, "1000 K": -494}, "vibrational_entropy_J_per_K_mol_atoms": {"50 K": 9.6, "100 K": 20.0, "200 K": 34.0, "298 K": 43.2, "600 K": 60.1, "1000 K": 72.8}, "isochoric_heat_capacity_J_per_K_mol_atoms": {"50 K": 12.1, "100 K": 17.9, "200 K": 22.3, "298 K": 23.6, "600 K": 24.6, "1000 K": 24.8}, "isochoric_specific_heat_at_298_K_J_per_g_K": 0.296, "mean_on_site_force_constant_N_per_m": {"Cs": 27, "Sb": 156, "S": 91}, "rms_displacement_along_one_axis_at_298_K_Å": null, "rms_displacement_along_one_axis_at_0_K_Å": null, "rms_displacement_by_axis_at_298_K_Å": null}, "structure": {"cell": {"a": 7.539, "b": 9.802, "c": 7.121, "beta": 102.32}, "sites": [["Cs", "4e", 0.1564, 0.0688, 0.2896], ["Sb", "4e", 0.4059, 0.6675, 0.3617], ["S", "4e", 0.1849, 0.7452, 0.547], ["S", "4e", 0.3174, 0.0655, 0.8019]], "relaxed_in": "r²SCAN+rVV10", "starting_structure": "a measured one from the Crystallography Open Database"}, "ground_state": {"method": "r²SCAN+rVV10", "program": "dft", "energy_above_hull_meV_per_atom": 0, "magnetic_order": "none"}, "notes_on_the_results": {"notes": ["No mode is imaginary at the wavevectors that were calculated. Between them the interpolation dips to 4i cm⁻¹ in a few modes, which is probably its own error. Calculated directly at q = (1/4, 0, −1/8), where it gave 3i, the lowest mode is 12 cm⁻¹.", "The zone's boundary is listed only where a wave doubles the cell. The softest mode there has 46% of its kinetic energy on Sb, 33% on S and 21% on Cs. S moves furthest.", "The displacements are unsettled and may be far off, and the sums at 50 to 200 K are less sure than the rest, since they rest on the longest waves, which the interpolation makes too soft.", "The dispersion's lines are in the reciprocal axes of the conventional cell, and run from Γ up to the wave that doubles the primitive cell. A point with * is interpolated, which is least sure for the lowest branches, and can make a real mode imaginary. At ζ = 0 the longitudinal modes have their shift for that direction. Here the interpolation may well make the lowest modes too soft."]}, "run_times": {"this_property": ["r²SCAN+rVV10 single point, 122 runs: from 11 s (16 atoms, 48 k-points) to 2.6 min (128 atoms, 8 k-points) on 16 vCPUs (AMD EPYC), summing to 64 min.", "r²SCAN DFPT permittivity and Born charges with their ground state (16 atoms, 36 k-points, further k-points of its own for the field's response): 23 s on 16 vCPUs (Intel Xeon).", "phonopy, phonon spectrum and thermal properties from given force constants (16 atoms): 3 s on 4 vCPUs (AMD EPYC).", "phonopy, phonon density of states from given force constants (16 atoms): 2 s on 4 vCPUs (AMD EPYC).", "phonopy, phonon dispersion from given force constants (16 atoms): 1 s on 4 vCPUs (AMD EPYC).", "Together these used 17 vCPU-hours."]}}